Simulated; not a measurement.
{"formula": "CsMn2PuCl8", "space_group": "R-3", "property": "magnetic ordering temperature, exchange couplings and magnons", "method": {"name": "r²SCAN+U (U = 1.7 eV on Mn and 1 eV on Pu) fit to collinear orders' energies, with a classical Monte Carlo", "program": "The DFT code and UppASD 6.0.2", "known_error": "On oxides and fluorides with a U it was mostly too low, and came within a quarter of the measured ordering temperature for 7 of 9 in our first test but only 1 of 11 in a second, where it gave 0.1 to 2 times the measured one, and it was far too high for a ferromagnetic iodide."}, "notes": ["These values belong to the calculated collinear order, which may well not be the real one, and another order would have others.", "The couplings are from the energies of collinear orders, with the relaxed crystal held. 14 runs were made, in cells of up to 24 atoms. The k-meshes have 16 to 32 points. The order's distortion, which is averaged out of the structure, is left out of these runs too. It lowers the calculated order, so the model can understate that order's stability and its ordering temperature.", "The Curie–Weiss temperature is much rougher than an ordering temperature, and can have the wrong sign where couplings compete.", "With the same couplings, quantum spins S would have mean-field and Curie–Weiss temperatures (S + 1)/S times as large as these classical ones.", "With a U the couplings and magnons may still be too strong. Classical spins order too low, which can hide that in the temperature.", "The remaining notes are on the crystal's structure and ground state.", "In our tests on five chlorides and bromides, the gap in r²SCAN with a U was up to 1.5 eV too narrow.", "With spin–orbit coupling a gap in r²SCAN+U is usually too narrow, so it needn't be nearer the real one than the gap without.", "r²SCAN+U can choose the wrong magnetic order, or give one to a crystal that really has none."], "caution": "Some of these results are doubtful; see the notes after them.", "values": {"curie_temperature_K": null}, "structure": {"cell": {"a": 6.616, "c": 28.803}, "sites": [["Cs", "3a", 0, 0, 0], ["Mn", "6c", 0, 0, 0.2515], ["Pu", "3b", 0, 0, 0.5], ["Cl", "6c", 0, 0, 0.3309], ["Cl", "18f", -0.01, 0.3352, 0.2221]], "relaxed_in": "r²SCAN+U (U = 1.7 eV on Mn and 1 eV on Pu)", "starting_structure": "a calculated one from the Alexandria database"}, "ground_state": {"method": "r²SCAN+U", "program": "dft", "energy_above_hull_meV_per_atom": 74, "magnetic_order": "ferromagnetic", "kind_of_order_is_decided_in_this_method": false}, "notes_on_the_results": {"notes": ["Because of the f moments of Pu, none of the figures below is given as a value.", "They are fitted to E = −Σ J e·e over pairs of unit vectors, so a positive J favours parallel spins. There are 7 couplings, out to 8.0 Å, which take in those of longer bonds. Of the couplings, 1 is too small to tell from none, and taken as none. The fit misses the energies by 0.00 meV per spin, where those energies span 7.2 meV per spin. The spins are Mn 5.0 and Pu 5.0 μB, by the orders' net moments. Spin–orbit coupling is left out, and the functional describes the f moments of Pu badly, so what follows may be far from the truth.", "The chief couplings in meV, each with the first atom's number of such neighbours: Mn–Pu +2.17 (3 at 4.53 Å), 0.00 (1 at 7.16 Å), −0.40 (3 at 8.02 Å); Mn–Mn +0.06 (3 at 6.07 Å), −0.09 (3 at 6.20 Å), +0.01 (6 at 6.62 Å).", "All of one atom's couplings add up to: Mn +5.23, Pu +10.6 meV.", "In the model this order is stable against every small turn, so no spiral, canting or other order lies lower.", "In a classical Monte Carlo (UppASD) it orders at 11 K, against 29 K in mean field. The order's stiffness depends on distant couplings, which stand in for all longer ones, so the Monte Carlo's figure is rough. The Curie–Weiss temperature is +27 K for these classical spins.", "Magnons, by UppASD's linear spin-wave theory without anisotropy: their band is 6.4 meV wide, and the stiffness D of ħω = Dq² is 2.7 meV Å², the geometric mean of three principal values that run from 1.8 to 3.3. That is an exchange stiffness A of 0.04 pJ/m. But the long waves depend too much on distant couplings for that to be given as a value.", "The remaining notes are on the crystal's structure and ground state.", "The ground state's moments on plutonium are the spins alone, without the orbital moments that spin–orbit coupling brings. The real moments on plutonium, and their order, may be quite different, or they may vanish.", "The magnetic order is undecided, since the lowest states are too close to rank with confidence.", "An order of the f orbitals strains the crystal by up to 0.3%, which is averaged out in the structure that is given."]}, "run_times": {"this_property": ["r²SCAN+U single point, 6 runs (spin-polarised): from 1.8 min to 3.8 min (both of those: 24 atoms, 16 k-points) on 4 vCPUs (Intel Xeon), summing to 19 min.", "r²SCAN+U single point, 8 runs (24 atoms, 18 k-points, spin-polarised): 64 s to 1.9 min each on 16 vCPUs (Intel Xeon), summing to 11 min.", "UppASD, classical Heisenberg Monte Carlo temperature scan with the model's ground state and spin waves (3 spins and 26 couplings per cell, supercells of some thousands of spins): 24 s on 16 vCPUs (AMD EPYC).", "Together these used 4.4 vCPU-hours."]}}